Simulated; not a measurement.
{"formula": "LiHgRhF6", "space_group": "P-31c", "property": "electric field gradients and quadrupole couplings", "method": {"name": "r²SCAN", "program": "dft", "known_error": "These runs use's own PAW data, which differ from the ground state's."}, "notes": ["The gradients are for atoms at rest. Vzz is the tensor's principal value of largest size. A coupling is the size of eQVzz/h, for the isotope's tabulated quadrupole moment Q (Stone, IAEA, INDC(NDS)-0833, 2021).", "Spin–orbit coupling is left out, which can move the gradients at and beside Hg. In our tests it moved some heavy elements' by next to nothing, and Bi's in Bi₂Se₃ by over half.", "We haven't compared a gradient at Hg with measurement, so the known error doesn't cover it.", "The remaining notes are on the crystal's structure and ground state.", "In our tests on compounds of Rh, Ir, Pd, Pt or Au with oxygen or a halogen, the gap in r²SCAN was typically 30 to 50% narrower than HSE06's, which may itself be too wide."], "structure": {"cell": {"a": 5.173, "c": 9.952}, "sites": [["Li", "2c", "1/3", "2/3", 0.25], ["Hg", "2b", 0, 0, 0], ["Rh", "2d", "2/3", "1/3", 0.25], ["F", "12i", 0.0045, 0.3591, 0.64]], "relaxed_in": "r²SCAN", "starting_structure": "a calculated one from the Alexandria database"}, "values": {"sites": {"Li": {"Vzz_1e21_V_per_m2": -0.019, "asymmetry": 0.0, "isotope": "7Li", "quadrupole_coupling_size_MHz": 0.019, "highest_NQR_line_MHz": 0.009}, "Hg": {"Vzz_1e21_V_per_m2": -4.93, "asymmetry": 0.0, "Vzz_axis": "along c", "isotope": "201Hg", "quadrupole_coupling_size_MHz": 46.1, "highest_NQR_line_MHz": 23.1}, "Rh": {"Vzz_1e21_V_per_m2": -0.96, "asymmetry": 0.0}, "F": {"Vzz_1e21_V_per_m2": 14.4, "asymmetry": 0.52}}}, "ground_state": {"method": "r²SCAN", "program": "dft", "energy_above_hull_meV_per_atom": 0, "magnetic_order": "none"}, "run_times": {"this_property": ["r²SCAN single point with electric field gradients (18 atoms, 196 k-points): 24 s on 4 vCPUs (Intel Xeon)."]}}